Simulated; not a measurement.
{"formula": "Mg10Si3O14(OH)4", "space_group": "Pnnm", "property": "elastic stiffness", "method": {"name": "r²SCAN, from the stresses under strains of about 1% with the atoms relaxed, at 0 K", "program": "dft", "known_error": "In our tests of r²SCAN on semiconductors and insulators without moments, the bulk modulus was typically 6% from the measured one (167 crystals), and the shear modulus 4%, mostly too high (57)."}, "notes": ["The constants are the independent ones, in Voigt's notation, with x along a and y in the plane of a and b.", "The first three moduli are a polycrystal's, as Hill's means of Reuss's and Voigt's bounds, and they give the sound speeds and the Debye temperature. The hydrostatic bulk modulus is a single crystal's, in the limit of zero pressure. The minimum conductivity is Cahill's estimate of what vibrations alone would carry in the same solid fully disordered, at high temperature, and isn't the crystal's.", "An elastically stable crystal can still have unstable vibrations.", "The remaining notes are on the crystal's structure and ground state.", "The measured crystal that matches it was made under high pressure, and may be only metastable at normal pressure.", "The gap in r²SCAN is typically 20 to 30% too narrow, by our tests."], "values": {"bulk_modulus_GPa": 152, "shear_modulus_GPa": 99.5, "young_modulus_GPa": 245, "poisson_ratio": 0.23, "elastically_stable": true, "elastic_constants_GPa": {"C11": 282, "C12": 69.2, "C13": 95.3, "C22": 312, "C23": 76.7, "C33": 292, "C44": 92.6, "C55": 99.9, "C66": 92.3}, "density_g_per_cm3": 3.31, "hydrostatic_bulk_modulus_GPa": 152, "bulk_modulus_bounds_GPa": [152, 152], "shear_modulus_bounds_GPa": [99.1, 99.9], "universal_anisotropy_index": 0.04, "bulk_over_shear_modulus": 1.53, "young_moduli_along_x_y_z_GPa": [244, 284, 250], "linear_compressibilities_along_x_y_z_per_TPa": [2.3, 2.18, 2.11], "longitudinal_sound_speed_km_per_s": 9.27, "transverse_sound_speed_km_per_s": 5.48, "mean_sound_speed_km_per_s": 6.07, "debye_temperature_K": 873, "minimum_lattice_thermal_conductivity_W_per_m_K": 2.6}, "measured": ["Measured: Poisson's ratio 0.24 (superhydrous B, Hill average of single-crystal elastic constants).", "Measured: bulk modulus 142.6 GPa (superhydrous phase B, quartz pressure standard, diamond anvil cell).", "Measured: bulk modulus 132.2 GPa (superhydrous phase B, 300 K, Birch-Murnaghan fit, pressure derivative fixed at 5.8, in situ X-ray diffraction).", "Measured: bulk modulus 142.6 GPa (superhydrous phase B, 300 K, pressure derivative 5.8, quartz pressure standard, diamond anvil cell compression).", "Measured: density 3.327 g/cm³ (superhydrous phase B).", "Measured: density 3.327 g/cm³ (superhydrous B, from X-ray cell).", "Measured: longitudinal speed of sound 9.23 km/s (superhydrous B, Hill average of single-crystal elastic constants).", "Measured: shear modulus 96.99 GPa (superhydrous B, Hill average of single-crystal elastic constants).", "Measured: transverse speed of sound 5.4 km/s (superhydrous B, Hill average of single-crystal elastic constants)."], "structure": {"cell": {"a": 5.098, "b": 13.979, "c": 8.718}, "sites": [["Mg", "4e", 0, 0, 0.3417], ["Mg", "4f", 0, 0.5, 0.3215], ["Mg", "4g", 0.3315, 0.1737, 0], ["Mg", "8h", 0.1577, 0.8235, 0.176], ["H", "8h", 0.0782, 0.1915, 0.3977], ["Si", "2a", 0, 0, 0], ["Si", "4g", 0.0144, 0.3763, 0], ["O", "4g", 0.0075, 0.2586, 0], ["O", "4g", 0.293, 0.5857, 0], ["O", "4g", 0.3043, 0.921, 0], ["O", "8h", 0.0181, 0.2475, 0.3413], ["O", "8h", 0.1447, 0.0733, 0.1452], ["O", "8h", 0.1681, 0.4135, 0.1565]], "relaxed_in": "r²SCAN", "starting_structure": "a measured one from the Crystallography Open Database"}, "ground_state": {"method": "r²SCAN", "program": "dft", "energy_above_hull_meV_per_atom": 19, "magnetic_order": "none"}, "run_times": {"this_property": ["r²SCAN relaxation in a fixed cell for the elastic constants, 7 runs (70 atoms, 36 k-points): from 27 s (3 steps) to 62 s (4 steps) on 16 vCPUs (Intel Xeon), summing to 5.3 min."]}}